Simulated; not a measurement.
{"formula": "Am4Zr3TiO14", "space_group": "R-3m", "property": "band gap", "method": {"name": "HSE06, without phonons or spin–orbit coupling", "program": "our DFT code", "known_error": "We have no test on such magnets, and in our tests on four magnetic dioxides of actinides HSE06 missed the measured gap by 0.3 eV on average."}, "notes": ["With americium this gap may depend on the code: in our one test, of its diiodide, VASP's was 0.4 eV narrower than our DFT code's.", "Spin–orbit coupling, which is left out, splits a partly filled f shell, and may change this gap markedly.", "Coordinates of k are in the reciprocal axes of the conventional cell.", "The remaining notes are on the crystal's structure and ground state.", "Nearly all the compounds of Am from which the hull is built are copies of like elements' compounds, so a missing competing phase is likelier than usual.", "A partly filled 5f shell has several states in r²SCAN, and a calculation can end in one that is up to 0.1 eV per atom above the lowest, with another gap and another ranking of the magnetic orders. In our tests against measurement, r²SCAN bound trivalent americium too weakly, by about 0.8 eV for each Am atom, and tetravalent by 0.4. So it can make americium divalent where it really isn't.", "The ground state's moments on americium are the spins alone, without the orbital moments that spin–orbit coupling brings. In trivalent americium, the usual kind, the orbital moment cancels the spin, so americium may really have no moment.", "r²SCAN puts the filled 5f levels of americium too high and the empty ones too low, so the real gap may be much wider than r²SCAN's, as it was by 1.5 to 2 eV in our tests of three dioxides.", "r²SCAN can choose the wrong magnetic order, or give one to a crystal that really has none."], "values": {"band_gap_eV": 2.95, "gap_type": "direct", "valence_top_at": "Γ", "conduction_bottom_at": "Γ", "least_direct_gap_eV": 2.95, "band_gap_with_spin_orbit_eV": null}, "structure": {"cell": {"a": 7.466, "c": 18.317}, "sites": [["Am", "3a", 0, 0, 0], ["Am", "9d", 0.5, 0, 0.5], ["Zr", "9e", 0.5, 0, 0], ["Ti", "3b", 0, 0, 0.5], ["O", "6c", 0, 0, 0.1255], ["O", "18h", 0.1316, 0.8684, 0.4448], ["O", "18h", 0.141, 0.859, 0.6982]], "relaxed_in": "r²SCAN", "starting_structure": "a guess, made by putting other elements into another crystal's structure, with its cell estimated from like compounds, by learned potentials and a fit to DFT's volumes"}, "ground_state": {"method": "r²SCAN", "program": "our DFT code", "energy_above_hull_meV_per_atom": 5, "band_gap_eV": 0.5, "band_gap_with_spin_orbit_eV": 0.44, "magnetic_order": "ferromagnetic"}, "notes_on_the_results": {"notes": ["Both edges belong to the majority spin.", "The conduction bands are as low at the zone-boundary point k = (0.5, 0, 0.5), to within 0.01 eV.", "HSE06 with spin–orbit coupling isn't set up here for magnets. The change that the coupling makes in r²SCAN would leave a gap of 2.89 eV, but what it does to this partly filled shell there needn't hold in HSE06."]}, "run_times": {"this_property": ["Our DFT code, HSE06 single point with band energies, 2 runs (22 atoms, 3×3×3 k-mesh, bands at 3 k-points, spin-polarised): 6.1 to 6.4 min each on 16 vCPUs (Intel Xeon).", "Our DFT code, PBEsol+U single point, 2 runs (22 atoms, 2×2×2 k-mesh, spin-polarised): 23 to 27 s each on 4 vCPUs (Intel Xeon).", "Our DFT code, PBEsol+U search for the lowest filling of the orbitals (22 atoms, 2×2×2 k-mesh, spin-polarised, light settings): 35 s on 4 vCPUs (Intel Xeon).", "Together these used 3.4 vCPU-hours."]}}